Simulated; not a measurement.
{"formula": "LaCuSe2", "space_group": "P2/m", "property": "lattice thermal conductivity", "of": {"temperature_K": 600}, "method": {"name": "the phonons' Boltzmann equation with three-phonon, four-phonon and isotope scattering, and wave-like tunnelling between branches, on forces from r²SCAN+rVV10", "program": "The DFT code, phono3py 4.13 and FourPhonon 1.3, with our own scripts for the force constants", "known_error": "In our tests near 300 K, some in PBEsol, crystals that were too anharmonic for this method or had imaginary modes came out at 0.3 to 4 times the measured value."}, "notes": ["The crystal is taken as perfectly ordered, and any mixing of its elements on one kind of site, as in a solid solution, would usually lower the conductivity, and greatly if their masses differ widely.", "An element's sites are numbered in the order in which the structure lists them.", "Wavevectors q are in the reciprocal axes of the conventional cell.", "The remaining notes are on the crystal's structure and ground state.", "r²SCAN+rVV10 puts Cu's and Ag's filled d levels too high, so such a compound's gap is typically 0.6 to 1.1 eV too narrow, and can close."], "caution": "Some of these results are doubtful; see the notes after them.", "structure": {"cell": {"a": 6.525, "b": 4.221, "c": 7.366, "beta": 90.73}, "sites": [["La", "1a", 0, 0, 0], ["La", "1f", 0, 0.5, 0.5], ["Cu", "2m", 0.3601, 0, 0.3358], ["Se", "2m", 0.2651, 0, 0.6644], ["Se", "2n", 0.2658, 0.5, 0.1744]], "relaxed_in": "r²SCAN+rVV10", "starting_structure": "a calculated one from the Alexandria database"}, "values": {"conductivity_W_per_m_K": null}, "ground_state": {"method": "r²SCAN+rVV10", "program": "dft", "energy_above_hull_meV_per_atom": 102, "magnetic_order": "none"}, "notes_on_the_results": {"notes": ["The conductivity isn't settled, since at 600 K the calculated widths of its phonons are on average 9.2% of their frequencies, and we trust this perturbation theory only up to 8%. The fitted force constants give no imaginary phonon.", "The solution itself came to 0.96 W/(m K), as a mean over directions. That and the figures below may be far off, and count as no values. In our tests, crystals that were too anharmonic mostly came out at 0.4 to 0.9 times their measured conductivities, but CuI at 4 times. The force constants were fitted to the forces in 178 randomly displaced supercells, with Born charges found by perturbation theory with r²SCAN.", "By direction, the solution came to 0.80 W/(m K) along a, 1.15 along b and 0.91 along c, and its principal values are 0.78, 0.94 and 1.15. The lowest lies 23° from a.", "The heat capacity is 1.62 MJ/(m³ K). In displacements as large as classical thermal motion's, the cubic forces are 30% of the harmonic ones. The strongest bonds set that figure, which says little of a loosely held atom. Over all the modes, most of which carry little heat, the phonons' widths are on average 9.2% of their frequencies. Four-phonon collisions make 24% of the scattering of those that carry the heat.", "Half of the heat is carried by phonons below 30 cm⁻¹, and nine tenths below 69, in a spectrum that reaches 218. Half is carried by free paths of over 17 nm, in modes that hold 0.67% of the heat capacity. Half is carried by phonons that are faster than 2.0 km/s, and half by those that live longer than 7.5 ps. These medians follow whichever modes still carry the heat, so more scattering can raise them.", "By frequency, in steps of 20 cm⁻¹ from zero, the shares of the heat are 24, 43, 20, 6, 2 and 1%, with 4% above 120. By branch, counted from the lowest at each wavevector, the first 6 carry 29, 33, 25, 4, 2 and 1%, and the other 18 together 6%.", "These are the 8 modes with the largest shares of the heat on this mesh of 1,215 wavevectors, each with its number of equivalent wavevectors, its frequency, speed and lifetime, and their joint share: branch 3 at q = (1/9, 0, 0), ×2, 24 cm⁻¹, 4.2 km/s, 22 ps, 3.3%; branch 3 at q = (1/9, 1/15, 0), ×4, 30 cm⁻¹, 3.7 km/s, 14 ps, 2.6%; branch 2 at q = (1/9, 0, 0), ×2, 10 cm⁻¹, 1.8 km/s, 90 ps, 2.6%; branch 3 at q = (0, 1/15, 0), ×2, 22 cm⁻¹, 4.2 km/s, 17 ps, 2.3%; branch 3 at q = (0, 1/15, 1/9), ×4, 29 cm⁻¹, 4.0 km/s, 10 ps, 2.1%; branch 2 at q = (1/9, 1/15, 0), ×4, 18 cm⁻¹, 2.2 km/s, 28 ps, 2.0%; branch 1 at q = (0, 1/15, 0), ×2, 8 cm⁻¹, 1.6 km/s, 82 ps, 1.7%; branch 2 at q = (0, 1/15, 1/9), ×4, 18 cm⁻¹, 2.4 km/s, 21 ps, 1.7%. The modes nearest Γ also stand for the longer waves that the mesh misses, so their shares, and those of the lowest frequencies, depend on the mesh. The four-phonon rates are sampled at random, so the lifetime and share of a mode that is scattered mostly that way can be far off.", "It would be 28% higher without four-phonon scattering, the same with one isotope of each element, and the same by relaxation times, which treat every collision as resisting the flow. Tunnelling between modes gives 19% of it, or 0.18 W/(m K), which is left out of the shares of the heat above. Our own correction for the longest sound waves, which phono3py's mesh samples poorly, gives 11% of the conductivity. In grains of 100 nm, whose walls scatter every phonon, it is 0.79 W/(m K), or 82% as much. That includes 0.18 W/(m K) of tunnelling, which was calculated again with the walls' scattering added to the modes' widths. Of the heat in those grains, tunnelling aside, half is carried below 35 cm⁻¹ and nine tenths below 77, and the lowest three branches carry 83%. With tunnelling, the conductivity within such a grain is 0.62 W/(m K) along a, 0.97 along b and 0.76 along c. Tunnelling isn't calculated again for the mean values without four-phonon scattering and with one isotope of each element, but is held at 0.18 W/(m K).", "By the fitted force constants, the lowest optical mode at Γ is 69 cm⁻¹, with 78% of its kinetic energy on La (47% on La1 and 32% on La2) and 15% on Se; and the lowest mode of the waves that double the cell, at q = (1/2, 0, 0), is 19 cm⁻¹, moving the atoms mostly along c, with 42% of its kinetic energy on Se (23% on Se2 and 19% on Se1), 35% on La (18% on La1 and 17% on La2) and 23% on Cu. Under 40 cm⁻¹ the fit can be off by tens of cm⁻¹, and can hide a weak instability. A mode can be low because its atoms are heavy, so these shares needn't show which atom is held most loosely.", "At 600 K its phonons are strongly damped. Heat then also shifts their frequencies, which is left out, and can change the value by a third or more.", "A separate calculation of its harmonic spectrum, by frozen waves, found no imaginary mode at its own wavevectors.", "The remaining notes are on the crystal's structure and ground state.", "The crystal lies 102 meV per atom above another structure of this formula, a measured one (COD 1532579) in space group P2_1/c."]}, "run_times": {"this_property": ["Drawing of randomly displaced supercells: 2 s on 4 vCPUs (Intel Xeon).", "r²SCAN+rVV10 single point, 146 runs: from 11 s (32 atoms, 2×2×2 k-mesh) to 57 s (40 atoms, 3×3×3 k-mesh) on 16 vCPUs (Intel Xeon), summing to 52 min.", "r²SCAN+rVV10 single point, 36 runs (24 atoms, 12 k-points): 34 to 41 s each on 4 vCPUs (Intel Xeon), summing to 22 min.", "r²SCAN DFPT permittivity and Born charges with their ground state (8 atoms, 120 k-points, further k-points of its own for the field's response): 40 s on 16 vCPUs (Intel Xeon).", "phono3py and FourPhonon, phonon Boltzmann transport with three-phonon scattering and randomly sampled four-phonon processes, after a fit of force constants to given forces (8 atoms, 1,215 three-phonon q-points): 11 min on 16 vCPUs (AMD EPYC).", "Together these used 18 vCPU-hours."]}}